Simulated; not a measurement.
{"formula": "TbNi2B2C", "space_group": "I4/mmm", "property": "Bader charges", "method": {"name": "r²SCAN, with Bader's analysis of the density", "program": "our DFT code", "known_error": "In our tests on ten compounds of lanthanides with 4f in the core, our DFT code's charge on the lanthanide was 0.03 to 0.08 e higher than VASP's, and no other element's differed by more."}, "notes": ["A Bader charge is not an oxidation state: in a salt it's usually smaller, and in an alloy it also counts how the atoms share the space.", "Our own script averages the atoms' charges, and gives any maximum of the density on a bond between two like atoms of a non-metal or metalloid to those atoms.", "Electrons between the atoms, as in an electride, count as an atom's unless the density has a maximum there.", "The remaining notes are on the crystal's structure and ground state.", "Tb is calculated as trivalent, with its 4f electrons held in the core, so their moment and levels are left out. Its PAW file is pslibrary's, regenerated with an added f projector that was set by agreement with VASP."], "values": {"mean_charges_e": {"Tb": 1.75, "Ni": -0.13, "B": 0.48, "C": -2.46}, "mean_basin_volumes_Å3": {"Tb": 14.5, "Ni": 11.8, "B": 6.5, "C": 13.6}}, "structure": {"cell": {"a": 3.54, "c": 10.314}, "sites": [["Tb", "2a", 0, 0, 0], ["Ni", "4d", 0, 0.5, 0.25], ["B", "4e", 0, 0, 0.3554], ["C", "2b", 0, 0, 0.5]], "relaxed_in": "r²SCAN", "starting_structure": "a measured one from the Crystallography Open Database"}, "ground_state": {"method": "r²SCAN", "program": "our DFT code", "energy_above_hull_meV_per_atom": 0, "magnetic_order_without_4f_moments": "none"}, "run_times": {"this_property": ["Our DFT code, r²SCAN single point with Bader charges (6 atoms, 1,600 k-points): 14 s on 4 vCPUs (AMD EPYC)."]}}